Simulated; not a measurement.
{"step": "Si3H8* → SiH3SiHSiH3* + H*", "covered_by": "Cl*, 10 in the cell, or 9.0 a nm²", "face": "CoSi₂(111)", "about": "Part of a network of reactions for the thermal atomic layer deposition of CoSi2 on itself. The slab was cut from the crystal at rev-vdW-DF2's lattice (a = 5.349 Å), and is 10.7 Å thick, with its lowest 50% of atoms held and Si outermost. In rev-vdW-DF2 it had the lowest surface energy of 18 endings of 9 low-index faces that aren't polar, each in its smallest cell, at chemical potentials midway between those of the film's equilibria with its two neighbouring solids. In rev-vdW-DF2's tests of this slab with Cl, CO and an adatom, a finer k-mesh than the energies' moved an energy of adsorption by up to 0.02 eV (1.6%), a wider cell (where the site was the same) by 0.01 eV (1.2%), and more held layers by 0.09 eV (7.5%), where the percentages are of those energies' mean size.", "method": "Plane-wave PAW DFT in our DFT code. rev-vdW-DF2 made the structures and vibrations, from starts that learned potentials proposed, and r²SCAN+rVV10, optB88-vdW and RPBE are single points on those structures. optB88-vdW is close kin to rev-vdW-DF2, so their agreement shows little. RPBE has no dispersion, so it binds large fragments too weakly, to the slab and to each other. A star marks what is adsorbed. Energies are electronic, with no zero-point energy unless they say so. PET-MAD ran with D3 dispersion. The slab is Co36Si72, with its lowest 54 atoms held, in a cell of 1.12 nm² by 30 Å, with a dipole correction. Its k-mesh is 2×2 shifted for structures and 3×3 shifted for energies, which are extrapolated from a Gaussian smearing of 0.2 eV. Each energy had a search for lower electronic states. rev-vdW-DF2's also tested for a magnet, and the other methods have spin only where it found one. In a bond or a structure the slab's atoms are marked (s) and the layer's (l), and z is from the slab's highest atom under the layer alone. Atoms count as bonded within 1.22 times the sum of their covalent radii plus 0.1 Å, and hollows of different stacking aren't told apart. Wavenumbers are with the slab held still, so by the reduced mass the stretch of a bond to one of its atoms is too low, by up to about half where that atom is much the lighter. The layer is held still too, so the stretch of a heavy atom's bond to one of its light atoms can be several times too low. The layer's copies are spectators, and whatever the equation names is added to them. Every structure has that same count, which stay whole on the slab but are arranged anew, and its energy is taken against the layer alone, as its own search arranged it, which needn't be the lowest way. What is added can squeeze the spectators into the rest of a small cell, which can cost more than on a wide face at this coverage. Only a metal atom that is added, bare or in a complex, may bond to spectators, and not if one of its ligands is their like. Any other bond to one counts as another species, and so as another step. Whether such a layer would form, or last at a process's temperature, isn't tested here. Each reactant and product is at its lowest found, in a cell of its own with the whole layer. But Si3H8* was sought by landing the free molecule, so a lower form may lie behind a barrier. A path may pass through such a form, and the values still count from the given one.", "the_layer_alone_in_rev-vdW-DF2": {"copies_by_their_bonds": {"Cl to 1 Si": 9, "Cl to 1 Co and 1 Si": 1}, "it_rebuilds_the_face": "It moves atoms of the slab by up to about 1.5 Å."}, "search": "The learned potential PET-MAD began 18 scans and 40 guesses with the bonds half made, tried tops in 160 further arrangements of the spectators, and refined the lowest. DFT tried 3 of its lowest paths, and a lower one may exist. Moves between sites, of the spectators too, are taken to be faster than the step.", "known_errors": ["Against 15 barriers of small molecules on Ru, Rh, Ir and NiAl, derived from measurements (three are those of functionals that match molecular beams, one of them RPBE), the mean absolute error was 0.41 eV (46% of the mean size) in rev-vdW-DF2, 0.50 (55%) in r²SCAN+rVV10, 0.35 (39%) in optB88-vdW and 0.16 (18%) in RPBE. On average rev-vdW-DF2 put the 7 from the gas 0.56 eV (77%) too low, the 5 splittings on the surface 0.29 eV (31%) too low and the 3 recombinations 0.28 eV (22%) too high. In rev-vdW-DF2, 29 differences between them of over 0.2 eV (0.87 on average) were 58% off, and 86% had the right sign. So rev-vdW-DF2 missed our pass mark (0.2 eV and 25%, with differences under 50% off and 85% right in sign). RPBE met it. Trends between faces are barely tested. No measured case had a halogen, a precursor or a large ligand, or was on Mo or a silicide.", "That check is of clean faces. Among spectators only two values were checked, water's binding among O on Ru and CO's barrier to burning among O on Rh (with 0.44 of a layer, against the measured 0.5), and the mean absolute error was 0.18 eV (20% of the mean size) in rev-vdW-DF2, 0.33 (37%) in r²SCAN+rVV10, 0.18 (21%) in optB88-vdW and 0.27 (30%) in RPBE. These are too few for a pass.", "A lower arrangement may exist. A fragment that is no step's reactant has seldom had such a start.", "Of 161 random states and tops on covered faces, a search twice as long from another seed found one lower by over 0.1 eV for 29 (18%), by 1.12 eV at most, and only a higher one for 25. It found one for 1 of the 2 that had none.", "In 14 random cases with no spin in the narrower cells, VASP's r²SCAN+rVV10 gave the saddles' heights over their two ends within 0.008 eV of this program's on average (1.0% of their mean size), and 0.04 eV at worst."], "outcome": "The top is a saddle that was converged on DFT's forces, with a negative curvature along its mode. DFT relaxations from its two sides gave the structures before and after it. Those could stop at 0.05 eV/Å, so either may be a shelf and no true minimum.", "top_above_the_reactants_eV": {"covered": {"rev-vdW-DF2": 2.17, "r²SCAN+rVV10": 2.32, "optB88-vdW": 2.28, "RPBE": 3.48, "range": "1.31 eV, 51% of their mean size (0.15 eV without RPBE)"}}, "top_above_the_free_molecule_eV": {"covered": {"rev-vdW-DF2": 1.8, "r²SCAN+rVV10": 1.95, "optB88-vdW": 1.76, "RPBE": 3.69, "range": "1.93 eV, 84% of their mean size (0.19 eV without RPBE)", "signs": "agree"}}, "top_above_the_products_eV": {"covered": {"rev-vdW-DF2": 1.18, "r²SCAN+rVV10": 1.68, "optB88-vdW": 1.01, "RPBE": 0.83, "range": "0.85 eV, 72% of their mean size (0.67 eV without RPBE)"}}, "reaction_energy_eV": {"covered": {"rev-vdW-DF2": 0.99, "r²SCAN+rVV10": 0.64, "optB88-vdW": 1.27, "RPBE": 2.65, "range": "2.01 eV, 145% of their mean size (0.63 eV without RPBE)", "signs": "agree"}, "clean": {"rev-vdW-DF2": -1.51, "r²SCAN+rVV10": -2.09, "optB88-vdW": -1.13, "RPBE": -1.25}}, "rates": {"about": "By transition-state theory, at kT/h over the highest in free energy of the top and the two sides, with no tunnelling, diffusion or count of equivalent paths. Where two fragments meet, a constant is per site, and is to be multiplied by both coverages. The adsorbate's atoms vibrate harmonically on a rigid slab, with imaginary modes and those under 50 cm⁻¹ raised to that, which understates the entropy of what is loosely bound. They leave out the layer's own vibrations and the entropy of its arrangements.", "°C": [200, 300, 400], "forward": {"rev-vdW-DF2_zero_point_change_to_the_top_eV": -0.04, "rev-vdW-DF2_prefactor_over_the_top_at_300_°C_per_s": "1.2e+11", "log10_rate_constant_per_s": {"rev-vdW-DF2": [-11.5, -7.6, -4.8], "r²SCAN+rVV10": [-13.1, -8.9, -5.9], "optB88-vdW": [-12.7, -8.6, -5.6], "RPBE": [-25.5, -19.1, -14.6], "range": [14.0, 11.5, 9.8], "range_without_RPBE": [1.6, 1.3, 1.1]}}, "backward": {"rev-vdW-DF2_zero_point_change_to_the_top_eV": -0.09, "rev-vdW-DF2_prefactor_over_the_top_at_300_°C_per_s": "6.1e+13", "log10_rate_constant_per_s": {"rev-vdW-DF2": [2.1, 4.2, 5.7], "r²SCAN+rVV10": [-3.3, -0.2, 1.9], "optB88-vdW": [3.9, 5.7, 7.0], "RPBE": [5.8, 7.3, 8.3], "range": [9.1, 7.5, 6.4], "range_without_RPBE": [7.2, 5.9, 5.1]}}, "from_the_gas": {"about": "Of an ideal gas that is trapped at every collision, and then either leaves or takes this step, on 15 sites a nm². It assumes a free way to where the path begins, which may be a ready hole in the layer, so the real chance may be orders of magnitude lower.", "collisions_per_site_and_s_at_10_Pa": [8400.0, 7600.0, 7000.0], "log10_chance_per_collision_if_the_way_in_is_free": {"rev-vdW-DF2": [-24.4, -20.9, -18.5], "r²SCAN+rVV10": [-26.1, -22.3, -19.6], "optB88-vdW": [-24.0, -20.6, -18.2], "RPBE": [-44.6, -37.6, -32.7], "range": [20.6, 17.0, 14.5], "range_without_RPBE": [2.1, 1.7, 1.4]}}}, "in_rev-vdW-DF2": {"apart": {"Si3H8*": "it lies clear of the slab", "H*": "H to 1 Co and 1 Si", "SiH3SiHSiH3*": "Si to 1 Co"}, "along_the_path": {"before": {"eV_against_the_top_on_the_structures_mesh": -1.94, "parting_Si5–H7_Å": 1.5, "bonded": "it lies clear of the slab"}, "top": {"eV_against_the_top_on_the_structures_mesh": 0.0, "parting_Si5–H7_Å": 2.02, "bonded": "Si to 1 Si; H to 1 Si"}, "after": {"eV_against_the_top_on_the_structures_mesh": -0.74, "parting_Si5–H7_Å": 2.65, "bonded": "Si to 1 Si; H to 1 Co and 1 Si"}}, "at_the_top": {"bonds_to_the_slab_Å": {"Si5–Si(s)": [2.9], "H7–Si(s)": [1.63]}, "own_bonds_Å": {"Si1–H2": 1.5, "Si1–H3": 1.49, "Si1–H4": 1.49, "Si1–Si5": 2.36, "Si5–H6": 1.49, "Si5–Si8": 2.37, "Si8–H9": 1.49, "Si8–H10": 1.5, "Si8–H11": 1.48}, "bader_charge_e": -0.2, "bader_charges_e": {"Si1": 2.01, "Si5": 0.71, "Si8": 2.01}, "work_function_eV": {"the_layer_alone": 5.88, "with_it": 5.26}, "wavenumbers_cm-1": "997i 63 81 87 98 120 127 151 165 273 385 400 457 486 489 536 597 702 716 822 850 900 909 911 917 1529 2112 2129 2142 2153 2156 2185 2218", "to_the_nearest_spectators_Å": ["H11–Cl(l) 2.70", "H6–Cl(l) 2.85", "Si5–Cl(l) 3.14"], "structure_Å": "Si1 0.00 0.00 3.90; H2 0.51 0.47 5.22; H3 0.21 -1.48 3.82; H4 -1.45 0.31 3.82; Si5 1.46 1.14 2.43; H6 1.34 2.59 2.77; H7 0.69 1.63 0.63; Si8 3.54 0.48 3.37; H9 3.34 -0.79 4.14; H10 3.88 1.58 4.31; H11 4.66 0.30 2.40; Si(s) 1.77 1.06 -0.46; Cl(l) 6.68 1.56 1.14; Cl(l) 0.93 4.87 1.10; Cl(l) 3.71 2.91 1.12"}}, "notes": ["On the clean face's lowest proposed path DFT found no saddle, as it only falls towards the products, so there is no top to compare.", "In RPBE the reactant lies above the free molecule at this structure, so barriers and rates from that state mean little there."], "doubts": ["Some of these results are doubtful; see the notes after them."], "notes_on_the_results": {"doubts": ["Si3H8*, with the layer, moves an atom of the slab by about 1.46 Å, so it doesn't simply lie on the face as that was cut.", "H*, with the layer, moves an atom of the slab by about 1.57 Å, so it doesn't simply lie on the face as that was cut.", "SiH3SiHSiH3* on the clean face is 0.40 eV higher in rev-vdW-DF2 in the lowest pose found with no bond past the usual limit.", "In rev-vdW-DF2 1 of 6 starts of SiH3SiHSiH3* on the clean face didn't stay as they were. The lowest of those became SiH3SiHSiH2* + H*, 0.01 eV below the given state, which may be short-lived.", "The top, with the layer, moves an atom of the slab by about 1.1 Å, so it doesn't simply lie on the face as that was cut."]}, "run_times": ["a search for a fragment's layers with the learned potential PET-MAD (126 atoms): 2,509 s on 16 vCPUs (AMD EPYC).", "anneals by molecular dynamics, and relaxations with a learned potential, and not DFT (118 atoms): 99 s on one shared H100.", "relaxations with a learned potential, and not DFT (118 atoms): 2 s on one shared H100.", "rev-vdW-DF2 relaxation of a slab in our DFT code, 5 runs (118 atoms): 76 to 116 s each on 16 vCPUs (AMD EPYC).", "rev-vdW-DF2 single point on a slab in our DFT code, with a search for lower electronic states, 4 runs (118 to 129 atoms): 38 to 546 s each on 16 vCPUs (AMD EPYC, Intel Xeon).", "a search for a fragment's poses with the learned potential PET-MAD (119 atoms): 894 s on 16 vCPUs (AMD EPYC).", "a search for a step's saddles with the learned potential PET-MAD, 2 runs (119 to 129 atoms): 2,794 to 3,822 s each on 16 vCPUs (AMD EPYC).", "a search for a fragment's poses among spectators with the learned potential PET-MAD (129 atoms): 1,280 s on 16 vCPUs (Intel Xeon).", "rev-vdW-DF2 search for a saddle and its ends in our DFT code, with the learned potential PET-MAD choosing the steps (129 atoms): 1,118 s on 16 vCPUs (AMD EPYC).", "r²SCAN+rVV10 single point on a slab in our DFT code, with a search for lower electronic states, 2 runs (118 to 129 atoms): 235 to 339 s each on 16 vCPUs (AMD EPYC).", "optB88-vdW single point on a slab in our DFT code, with a search for lower electronic states, 2 runs (118 to 129 atoms): 89 to 284 s each on 16 vCPUs (AMD EPYC, Intel Xeon).", "RPBE single point on a slab in our DFT code, with a search for lower electronic states, 2 runs (118 to 129 atoms): 58 to 61 s each on 16 vCPUs (AMD EPYC, Intel Xeon).", "rev-vdW-DF2 force constants of an adsorbate by finite differences in our DFT code, 2 runs (129 atoms): 478 to 637 s each on 16 vCPUs (AMD EPYC, Intel Xeon)."]}